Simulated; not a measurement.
{"material": "amorphous La₀.₆Ga₀.₄O₁.₅ on 4H-SiC", "family": "amorphous insulators on GaN and silicon carbide", "design": {"channel": "4H-SiC", "host": "La", "guest": "Ga", "share": 0.4, "nitrogen": 0}, "what": "one periodic stack of amorphous La₀.₆Ga₀.₄O₁.₅ and 4H-SiC(0001), with two interfaces", "formula": "Ga15La23C120H24O69Si120", "method": "Quenched from the melt with the learned potential PET-MAD, and partly relaxed in r²SCAN with the channel's inner planes held. The barriers use this stack's line-up, HSE06 edges for the channel, and dielectric-dependent PBE0 edges for the vibrating glass. The channel is two mirrored halves, whose backs are capped with hydrogen and face each other across a gap.", "check_against_measurements": {"summary": "Barriers for holes were compared with 18 photoemission values from three groups, mostly of simple oxides on GaN. A change of insulator within one group's values was 0.63 eV off, against 1.03 eV for predicting no change, but among the metal oxides alone it was hardly better than predicting no change. Barriers for electrons failed the same check (1.6 eV off, no better than no change), and oxynitrides, the interface's own dipole and the other properties are unchecked.", "properties": {"barrier for holes": {"bar": "missed, with an error in a change of 0.63 eV, where 0.5 was allowed and predicting no change gives 1.03", "least_change_taken_as_resolved": "0.65 eV"}}, "failed": {"barrier for electrons": "an error in a change of 1.63 eV, against a bar of 0.50 and 1.60 for predicting no change"}}, "known_limit": "Against 12 measured cases on GaN and SiC, ten of this method's conduction edges were within about 0.8 eV, as often high as low. MgO's was about 3 eV too low, and that of an oxide of Al and Ti 1.5 eV too high. So a change in the barrier for electrons between insulators was no better than predicting none.", "caveats": ["By our own rule, a cell is partly crystallised if its cations' strongest Bragg peak is over half a perfect crystal's. Glassy ones have 0.15 to 0.4 of it, and some lie between.", "The hybrid's gaps of these glasses can miss those of real films by about 2 eV either way. Silica's is 9.9 eV against a measured 8.9 (Afanas'ev and Stesmans, 2000), and MgO's barriers on GaN are 2.3 eV for holes and 0.1 for electrons, against a measured 1.2 and 2.8 (Supardan and colleagues, 2019)."], "quench_ps": 13.8, "partly_crystallised": false, "strongest_bragg_peak_of_the_cations": 0.321, "barriers_ev": {"electrons": 0.18, "holes": 2.043}, "r2scan_gap_at_one_k_point_ev": 1.447, "largest_force_left_ev_angstrom": 0.103, "structure_from_learned_potential": {"lattice_angstrom": [[9.228, 5.328, 0.0], [-9.228, 5.328, 0.0], [0.0, 0.0, 45.656]], "sites_fractional": [["Si", 0.9987, 0.5034, 0.601], ["Si", 0.168, 0.8398, 0.6033], ["Si", 0.003, 0.0066, 0.6003], ["Si", 0.172, 0.3372, 0.6014], ["Si", 0.3358, 0.6697, 0.6019], ["Si", 0.335, 0.1725, 0.5999], ["Si", 0.5039, 0.5033, 0.6009], ["Si", 0.6689, 0.8369, 0.5995], ["Si", 0.5033, 0.9992, 0.6001], ["Si", 0.6662, 0.3306, 0.6003], ["Si", 0.8364, 0.672, 0.601], ["Si", 0.836, 0.1688, 0.5941], ["C", 0.1677, 0.6707, 0.5882], ["C", 0.3363, 0.0037, 0.5876], ["C", 0.1688, 0.1716, 0.5861], ["C", 0.3359, 0.503, 0.5871], ["C", 0.5003, 0.8332, 0.5861], ["C", 0.5029, 0.3363, 0.5864], ["C", 0.6688, 0.6693, 0.5867], ["C", 0.8355, 0.0016, 0.585], ["C", 0.6672, 0.1668, 0.5851], ["C", 0.8323, 0.5012, 0.5869], ["C", 0.0027, 0.838, 0.587], ["C", 0.0053, 0.3385, 0.5869], ["Si", 0.1669, 0.6679, 0.5461], ["Si", 0.3333, 0.0001, 0.5458], ["Si", 0.1672, 0.1676, 0.5451], ["Si", 0.3338, 0.5005, 0.5456], ["Si", 0.4993, 0.8327, 0.5451], ["Si", 0.5005, 0.3341, 0.5452], ["Si", 0.6668, 0.6667, 0.5454], ["Si", 0.8336, 0.9998, 0.5442], ["Si", 0.6662, 0.1664, 0.5442], ["Si", 0.8331, 0.5006, 0.5455], ["Si", 0.0008, 0.834, 0.5457], ["Si", 0.0015, 0.3345, 0.5449], ["C", 0.1667, 0.5, 0.5314], ["C", 0.3333, 0.8333, 0.5314], ["C", 0.1667, 1.0, 0.5314], ["C", 0.3333, 0.3333, 0.5314], ["C", 0.5, 0.6667, 0.5314], ["C", 0.5, 0.1667, 0.5314], ["C", 0.6667, 0.5, 0.5314], ["C", 0.8333, 0.8333, 0.5314], ["C", 0.6667, 1.0, 0.5314], ["C", 0.8333, 0.3333, 0.5314], ["C", 0.0, 0.6667, 0.5314], ["C", 0.0, 0.1667, 0.5314], ["Si", 0.1667, 0.5, 0.4899], ["Si", 0.3333, 0.8333, 0.4899], ["Si", 0.1667, 1.0, 0.4899], ["Si", 0.3333, 0.3333, 0.4899], ["Si", 0.5, 0.6667, 0.4899], ["Si", 0.5, 0.1667, 0.4899], ["Si", 0.6667, 0.5, 0.4899], ["Si", 0.8333, 0.8333, 0.4899], ["Si", 0.6667, 1.0, 0.4899], ["Si", 0.8333, 0.3333, 0.4899], ["Si", 0.0, 0.6667, 0.4899], ["Si", 0.0, 0.1667, 0.4899], ["C", 0.1667, 0.6667, 0.4761], ["C", 0.3333, 0.0, 0.4761], ["C", 0.1667, 0.1667, 0.4761], ["C", 0.3333, 0.5, 0.4761], ["C", 0.5, 0.8333, 0.4761], ["C", 0.5, 0.3333, 0.4761], ["C", 0.6667, 0.6667, 0.4761], ["C", 0.8333, 0.0, 0.4761], ["C", 0.6667, 0.1667, 0.4761], ["C", 0.8333, 0.5, 0.4761], ["C", 0.0, 0.8333, 0.4761], ["C", 0.0, 0.3333, 0.4761], ["Si", 0.1667, 0.6667, 0.4348], ["Si", 0.3333, 0.0, 0.4348], ["Si", 0.1667, 0.1667, 0.4348], ["Si", 0.3333, 0.5, 0.4348], ["Si", 0.5, 0.8333, 0.4348], ["Si", 0.5, 0.3333, 0.4348], ["Si", 0.6667, 0.6667, 0.4348], ["Si", 0.8333, 0.0, 0.4348], ["Si", 0.6667, 0.1667, 0.4348], ["Si", 0.8333, 0.5, 0.4348], ["Si", 0.0, 0.8333, 0.4348], ["Si", 0.0, 0.3333, 0.4348], ["C", 1.0, 0.5, 0.4211], ["C", 0.1667, 0.8333, 0.4211], ["C", 0.0, 0.0, 0.4211], ["C", 0.1667, 0.3333, 0.4211], ["C", 0.3333, 0.6667, 0.4211], ["C", 0.3333, 0.1667, 0.4211], ["C", 0.5, 0.5, 0.4211], ["C", 0.6667, 0.8333, 0.4211], ["C", 0.5, 1.0, 0.4211], ["C", 0.6667, 0.3333, 0.4211], ["C", 0.8333, 0.6667, 0.4211], ["C", 0.8333, 0.1667, 0.4211], ["Si", 1.0, 0.5, 0.3796], ["Si", 0.1667, 0.8333, 0.3796], ["Si", 0.0, 0.0, 0.3796], ["Si", 0.1667, 0.3333, 0.3796], ["Si", 0.3333, 0.6667, 0.3796], ["Si", 0.3333, 0.1667, 0.3796], ["Si", 0.5, 0.5, 0.3796], ["Si", 0.6667, 0.8333, 0.3796], ["Si", 0.5, 1.0, 0.3796], ["Si", 0.6667, 0.3333, 0.3796], ["Si", 0.8333, 0.6667, 0.3796], ["Si", 0.8333, 0.1667, 0.3796], ["C", 0.1667, 0.6667, 0.3658], ["C", 0.3333, 0.0, 0.3658], ["C", 0.1667, 0.1667, 0.3658], ["C", 0.3333, 0.5, 0.3658], ["C", 0.5, 0.8333, 0.3658], ["C", 0.5, 0.3333, 0.3658], ["C", 0.6667, 0.6667, 0.3658], ["C", 0.8333, 0.0, 0.3658], ["C", 0.6667, 0.1667, 0.3658], ["C", 0.8333, 0.5, 0.3658], ["C", 0.0, 0.8333, 0.3658], ["C", 0.0, 0.3333, 0.3658], ["H", 0.1667, 0.6667, 0.3424], ["H", 0.3333, 0.0, 0.3424], ["H", 0.1667, 0.1667, 0.3424], ["H", 0.3333, 0.5, 0.3424], ["H", 0.5, 0.8333, 0.3424], ["H", 0.5, 0.3333, 0.3424], ["H", 0.6667, 0.6667, 0.3424], ["H", 0.8333, 0.0, 0.3424], ["H", 0.6667, 0.1667, 0.3424], ["H", 0.8333, 0.5, 0.3424], ["H", 0.0, 0.8333, 0.3424], ["H", 0.0, 0.3333, 0.3424], ["Si", 0.9984, 0.5016, 0.9992], ["Si", 0.1658, 0.8336, 0.0], ["Si", 0.9981, 0.0007, 0.9992], ["Si", 0.1663, 0.3343, 0.9987], ["Si", 0.3329, 0.6687, 0.998], ["Si", 0.3296, 0.1638, 0.0009], ["Si", 0.4989, 0.5032, 0.0009], ["Si", 0.6676, 0.8314, 0.0001], ["Si", 0.4994, 0.0047, 0.9996], ["Si", 0.6664, 0.3379, 0.001], ["Si", 0.8296, 0.665, 0.0012], ["Si", 0.8277, 0.1629, 0.0001], ["C", 0.1661, 0.6672, 0.013], ["C", 0.3321, 0.999, 0.0139], ["C", 0.1648, 0.1673, 0.0134], ["C", 0.3312, 0.5016, 0.0132], ["C", 0.5007, 0.8366, 0.0122], ["C", 0.4966, 0.3337, 0.0137], ["C", 0.665, 0.6664, 0.0148], ["C", 0.8317, 0.999, 0.0137], ["C", 0.6643, 0.1686, 0.0138], ["C", 0.8336, 0.5012, 0.0143], ["C", 0.9987, 0.8336, 0.0132], ["C", 0.9977, 0.3326, 0.0124], ["Si", 0.1666, 0.6666, 0.0547], ["Si", 0.3332, 0.9996, 0.0554], ["Si", 0.1662, 0.167, 0.055], ["Si", 0.3326, 0.5003, 0.0548], ["Si", 0.5, 0.8339, 0.0545], ["Si", 0.4992, 0.3334, 0.0553], ["Si", 0.6664, 0.6667, 0.0557], ["Si", 0.8332, 0.9998, 0.0551], ["Si", 0.6662, 0.1667, 0.0553], ["Si", 0.8338, 0.5002, 0.0554], ["Si", 0.9999, 0.8335, 0.055], ["Si", 0.9998, 0.3333, 0.0545], ["C", 0.1667, 0.5, 0.0688], ["C", 0.3333, 0.8333, 0.0688], ["C", 0.1667, 1.0, 0.0688], ["C", 0.3333, 0.3333, 0.0688], ["C", 0.5, 0.6667, 0.0688], ["C", 0.5, 0.1667, 0.0688], ["C", 0.6667, 0.5, 0.0688], ["C", 0.8333, 0.8333, 0.0688], ["C", 0.6667, 1.0, 0.0688], ["C", 0.8333, 0.3333, 0.0688], ["C", 0.0, 0.6667, 0.0688], ["C", 0.0, 0.1667, 0.0688], ["Si", 0.1667, 0.5, 0.1103], ["Si", 0.3333, 0.8333, 0.1103], ["Si", 0.1667, 1.0, 0.1103], ["Si", 0.3333, 0.3333, 0.1103], ["Si", 0.5, 0.6667, 0.1103], ["Si", 0.5, 0.1667, 0.1103], ["Si", 0.6667, 0.5, 0.1103], ["Si", 0.8333, 0.8333, 0.1103], ["Si", 0.6667, 1.0, 0.1103], ["Si", 0.8333, 0.3333, 0.1103], ["Si", 0.0, 0.6667, 0.1103], ["Si", 0.0, 0.1667, 0.1103], ["C", 0.1667, 0.6667, 0.1241], ["C", 0.3333, 0.0, 0.1241], ["C", 0.1667, 0.1667, 0.1241], ["C", 0.3333, 0.5, 0.1241], ["C", 0.5, 0.8333, 0.1241], ["C", 0.5, 0.3333, 0.1241], ["C", 0.6667, 0.6667, 0.1241], ["C", 0.8333, 0.0, 0.1241], ["C", 0.6667, 0.1667, 0.1241], ["C", 0.8333, 0.5, 0.1241], ["C", 0.0, 0.8333, 0.1241], ["C", 0.0, 0.3333, 0.1241], ["Si", 0.1667, 0.6667, 0.1655], ["Si", 0.3333, 0.0, 0.1655], ["Si", 0.1667, 0.1667, 0.1655], ["Si", 0.3333, 0.5, 0.1655], ["Si", 0.5, 0.8333, 0.1655], ["Si", 0.5, 0.3333, 0.1655], ["Si", 0.6667, 0.6667, 0.1655], ["Si", 0.8333, 0.0, 0.1655], ["Si", 0.6667, 0.1667, 0.1655], ["Si", 0.8333, 0.5, 0.1655], ["Si", 0.0, 0.8333, 0.1655], ["Si", 0.0, 0.3333, 0.1655], ["C", 1.0, 0.5, 0.1791], ["C", 0.1667, 0.8333, 0.1791], ["C", 0.0, 0.0, 0.1791], ["C", 0.1667, 0.3333, 0.1791], ["C", 0.3333, 0.6667, 0.1791], ["C", 0.3333, 0.1667, 0.1791], ["C", 0.5, 0.5, 0.1791], ["C", 0.6667, 0.8333, 0.1791], ["C", 0.5, 1.0, 0.1791], ["C", 0.6667, 0.3333, 0.1791], ["C", 0.8333, 0.6667, 0.1791], ["C", 0.8333, 0.1667, 0.1791], ["Si", 1.0, 0.5, 0.2206], ["Si", 0.1667, 0.8333, 0.2206], ["Si", 0.0, 0.0, 0.2206], ["Si", 0.1667, 0.3333, 0.2206], ["Si", 0.3333, 0.6667, 0.2206], ["Si", 0.3333, 0.1667, 0.2206], ["Si", 0.5, 0.5, 0.2206], ["Si", 0.6667, 0.8333, 0.2206], ["Si", 0.5, 1.0, 0.2206], ["Si", 0.6667, 0.3333, 0.2206], ["Si", 0.8333, 0.6667, 0.2206], ["Si", 0.8333, 0.1667, 0.2206], ["C", 0.1667, 0.6667, 0.2344], ["C", 0.3333, 0.0, 0.2344], ["C", 0.1667, 0.1667, 0.2344], ["C", 0.3333, 0.5, 0.2344], ["C", 0.5, 0.8333, 0.2344], ["C", 0.5, 0.3333, 0.2344], ["C", 0.6667, 0.6667, 0.2344], ["C", 0.8333, 0.0, 0.2344], ["C", 0.6667, 0.1667, 0.2344], ["C", 0.8333, 0.5, 0.2344], ["C", 0.0, 0.8333, 0.2344], ["C", 0.0, 0.3333, 0.2344], ["H", 0.1667, 0.6667, 0.2578], ["H", 0.3333, 0.0, 0.2578], ["H", 0.1667, 0.1667, 0.2578], ["H", 0.3333, 0.5, 0.2578], ["H", 0.5, 0.8333, 0.2578], ["H", 0.5, 0.3333, 0.2578], ["H", 0.6667, 0.6667, 0.2578], ["H", 0.8333, 0.0, 0.2578], ["H", 0.6667, 0.1667, 0.2578], ["H", 0.8333, 0.5, 0.2578], ["H", 0.0, 0.8333, 0.2578], ["H", 0.0, 0.3333, 0.2578], ["O", 0.492, 0.1671, 0.8371], ["O", 0.2327, 0.3999, 0.8967], ["O", 0.043, 0.4509, 0.7497], ["La", 0.64, 0.2134, 0.7429], ["O", 0.0236, 0.5209, 0.9023], ["O", 0.8418, 0.678, 0.6364], ["O", 0.1263, 0.2906, 0.8383], ["O", 0.169, 0.8392, 0.9636], ["O", 0.0402, 0.7292, 0.7571], ["O", 0.2713, 0.6109, 0.8527], ["La", 0.2663, 0.9648, 0.8673], ["La", 0.9648, 0.8703, 0.672], ["O", 0.6418, 0.8098, 0.7404], ["O", 0.262, 0.6929, 0.7124], ["La", 0.6285, 0.331, 0.8769], ["O", 0.7117, 0.2091, 0.9123], ["Ga", 0.9717, 0.2934, 0.7254], ["Ga", 0.3432, 0.3509, 0.6575], ["O", 0.3327, 0.189, 0.6355], ["O", 0.503, 0.4918, 0.747], ["O", 0.2089, 0.9513, 0.7078], ["O", 0.9556, 0.9322, 0.7299], ["Ga", 0.2881, 0.6987, 0.816], ["O", 0.1704, 0.3362, 0.9625], ["La", 0.547, 0.7399, 0.6744], ["La", 0.9682, 0.8189, 0.8149], ["O", 0.6077, 0.4991, 0.9107], ["O", 0.9443, 0.042, 0.8029], ["O", 0.3737, 0.5027, 0.6886], ["La", 0.9755, 0.3151, 0.9315], ["O", 0.9962, 0.5072, 0.9633], ["O", 0.7225, 0.6924, 0.793], ["La", 0.8977, 0.0954, 0.8552], ["O", 0.8245, 0.7788, 0.9155], ["O", 0.5385, 0.7254, 0.9084], ["La", 0.7833, 0.6623, 0.741], ["O", 0.7913, 0.9589, 0.6858], ["O", 0.8711, 0.8713, 0.8528], ["La", 0.5343, 0.4394, 0.7964], ["O", 0.2069, 0.0564, 0.8152], ["Ga", 0.6641, 0.6531, 0.9414], ["O", 0.4086, 0.6762, 0.7909], ["La", 0.1539, 0.5203, 0.6723], ["O", 0.6729, 0.8178, 0.9641], ["La", 0.2955, 0.6466, 0.9141], ["La", 0.9839, 0.6811, 0.9297], ["Ga", 0.1366, 0.7615, 0.7207], ["O", 0.589, 0.0956, 0.6954], ["O", 0.7755, 0.4542, 0.7741], ["La", 0.786, 0.484, 0.6702], ["O", 0.1356, 0.9777, 0.9125], ["O", 0.6509, 0.9564, 0.8413], ["Ga", 0.9661, 0.967, 0.9255], ["O", 0.6684, 0.3511, 0.9653], ["O", 0.6796, 0.8527, 0.6345], ["La", 0.6442, 0.9557, 0.928], ["O", 0.0894, 0.5921, 0.8054], ["O", 0.1709, 0.8574, 0.6387], ["O", 0.5212, 0.0013, 0.6354], ["O", 0.6762, 0.6316, 0.6921], ["Ga", 0.8038, 0.9673, 0.7257], ["Ga", 0.5878, 0.203, 0.941], ["Ga", 0.9747, 0.5427, 0.7725], ["O", 0.3276, 0.8774, 0.9102], ["La", 0.3577, 0.3377, 0.9308], ["O", 0.7684, 0.5356, 0.8512], ["O", 0.9875, 0.4916, 0.6364], ["O", 0.3809, 0.2657, 0.6913], ["O", 0.3371, 0.6747, 0.9626], ["Ga", 0.1384, 0.187, 0.8064], ["O", 0.1397, 0.2943, 0.7187], ["Ga", 0.6351, 0.114, 0.8294], ["O", 0.1815, 0.3456, 0.6378], ["Ga", 0.2904, 0.9933, 0.938], ["O", 0.3275, 0.8859, 0.8197], ["O", 0.0725, 0.7645, 0.8563], ["La", 0.3803, 0.045, 0.6696], ["O", 0.2572, 0.3167, 0.7794], ["La", 0.6548, 0.8769, 0.7896], ["O", 1.0, 0.0067, 0.9639], ["O", 0.9988, 0.0225, 0.6351], ["Ga", 0.3857, 0.0623, 0.8012], ["Ga", 0.5142, 0.4491, 0.7078], ["O", 0.6623, 0.3053, 0.6354], ["O", 0.4574, 0.4612, 0.8455], ["La", 0.7587, 0.1247, 0.6606], ["La", 0.2041, 0.1354, 0.7374], ["O", 0.7933, 0.263, 0.8481], ["O", 0.3405, 0.6698, 0.6376], ["O", 0.5907, 0.0766, 0.7903], ["O", 0.3277, 0.1512, 0.9648], ["O", 0.8208, 0.1323, 0.7425], ["O", 0.911, 0.3345, 0.6904], ["O", 0.4183, 0.1719, 0.7677], ["O", 0.8161, 0.6558, 0.9654], ["O", 0.6649, 0.4056, 0.7156], ["La", 0.9859, 0.5154, 0.8515], ["La", 0.3031, 0.5356, 0.7474], ["O", 0.506, 0.5149, 0.9648], ["O", 0.8978, 0.0774, 0.9083], ["O", 0.5028, 0.4997, 0.6368], ["O", 0.808, 0.1475, 0.9645], ["La", 0.6643, 0.6792, 0.8704], ["Ga", 0.2826, 0.4402, 0.857], ["O", 0.4371, 0.1701, 0.9141], ["O", 0.9753, 0.6676, 0.6966], ["O", 0.498, 0.0219, 0.9622]]}, "structure_after_r2scan": {"lattice_angstrom": [[9.228, 5.328, 0.0], [-9.228, 5.328, 0.0], [0.0, 0.0, 45.656]], "sites_fractional": [["Si", 0.9984, 0.5021, 0.6014], ["Si", 0.1677, 0.838, 0.6033], ["Si", 0.0024, 0.0049, 0.6008], ["Si", 0.1724, 0.3341, 0.6014], ["Si", 0.3347, 0.667, 0.6023], ["Si", 0.3345, 0.1699, 0.5999], ["Si", 0.5025, 0.5005, 0.6009], ["Si", 0.666, 0.8338, 0.5993], ["Si", 0.502, 0.996, 0.5997], ["Si", 0.6656, 0.3294, 0.6005], ["Si", 0.8352, 0.6693, 0.6015], ["Si", 0.836, 0.1679, 0.59], ["C", 0.1673, 0.6689, 0.5885], ["C", 0.3359, 0.0018, 0.5875], ["C", 0.1679, 0.1687, 0.5862], ["C", 0.335, 0.5009, 0.5871], ["C", 0.4987, 0.8305, 0.5859], ["C", 0.5022, 0.3343, 0.5864], ["C", 0.6681, 0.6674, 0.587], ["C", 0.8345, 0.0001, 0.5852], ["C", 0.6671, 0.1653, 0.5852], ["C", 0.8323, 0.4997, 0.5872], ["C", 0.0015, 0.8363, 0.5874], ["C", 0.0048, 0.3365, 0.5873], ["Si", 0.1667, 0.6679, 0.5464], ["Si", 0.333, 0.9995, 0.5458], ["Si", 0.1674, 0.1671, 0.5452], ["Si", 0.334, 0.5002, 0.5458], ["Si", 0.4985, 0.8315, 0.5451], ["Si", 0.5006, 0.3341, 0.5453], ["Si", 0.6663, 0.666, 0.5456], ["Si", 0.8333, 0.9989, 0.5438], ["Si", 0.6656, 0.1662, 0.5437], ["Si", 0.833, 0.5008, 0.5457], ["Si", 0.0008, 0.8338, 0.546], ["Si", 0.0022, 0.3349, 0.5444], ["C", 0.1667, 0.5, 0.5314], ["C", 0.3333, 0.8333, 0.5314], ["C", 0.1667, 1.0, 0.5314], ["C", 0.3333, 0.3333, 0.5314], ["C", 0.5, 0.6667, 0.5314], ["C", 0.5, 0.1667, 0.5314], ["C", 0.6667, 0.5, 0.5314], ["C", 0.8333, 0.8333, 0.5314], ["C", 0.6667, 1.0, 0.5314], ["C", 0.8333, 0.3333, 0.5314], ["C", 0.0, 0.6667, 0.5314], ["C", 0.0, 0.1667, 0.5314], ["Si", 0.1667, 0.5, 0.4899], ["Si", 0.3333, 0.8333, 0.4899], ["Si", 0.1667, 1.0, 0.4899], ["Si", 0.3333, 0.3333, 0.4899], ["Si", 0.5, 0.6667, 0.4899], ["Si", 0.5, 0.1667, 0.4899], ["Si", 0.6667, 0.5, 0.4899], ["Si", 0.8333, 0.8333, 0.4899], ["Si", 0.6667, 1.0, 0.4899], ["Si", 0.8333, 0.3333, 0.4899], ["Si", 0.0, 0.6667, 0.4899], ["Si", 0.0, 0.1667, 0.4899], ["C", 0.1667, 0.6667, 0.4761], ["C", 0.3333, 0.0, 0.4761], ["C", 0.1667, 0.1667, 0.4761], ["C", 0.3333, 0.5, 0.4761], ["C", 0.5, 0.8333, 0.4761], ["C", 0.5, 0.3333, 0.4761], ["C", 0.6667, 0.6667, 0.4761], ["C", 0.8333, 0.0, 0.4761], ["C", 0.6667, 0.1667, 0.4761], ["C", 0.8333, 0.5, 0.4761], ["C", 0.0, 0.8333, 0.4761], ["C", 0.0, 0.3333, 0.4761], ["Si", 0.1667, 0.6667, 0.4348], ["Si", 0.3333, 0.0, 0.4348], ["Si", 0.1667, 0.1667, 0.4348], ["Si", 0.3333, 0.5, 0.4348], ["Si", 0.5, 0.8333, 0.4348], ["Si", 0.5, 0.3333, 0.4348], ["Si", 0.6667, 0.6667, 0.4348], ["Si", 0.8333, 0.0, 0.4348], ["Si", 0.6667, 0.1667, 0.4348], ["Si", 0.8333, 0.5, 0.4348], ["Si", 0.0, 0.8333, 0.4348], ["Si", 0.0, 0.3333, 0.4348], ["C", 1.0, 0.5, 0.4211], ["C", 0.1667, 0.8333, 0.4211], ["C", 0.0, 0.0, 0.4211], ["C", 0.1667, 0.3333, 0.4211], ["C", 0.3333, 0.6667, 0.4211], ["C", 0.3333, 0.1667, 0.4211], ["C", 0.5, 0.5, 0.4211], ["C", 0.6667, 0.8333, 0.4211], ["C", 0.5, 1.0, 0.4211], ["C", 0.6667, 0.3333, 0.4211], ["C", 0.8333, 0.6667, 0.4211], ["C", 0.8333, 0.1667, 0.4211], ["Si", 1.0, 0.5, 0.3796], ["Si", 0.1667, 0.8333, 0.3796], ["Si", 0.0, 0.0, 0.3796], ["Si", 0.1667, 0.3333, 0.3796], ["Si", 0.3333, 0.6667, 0.3796], ["Si", 0.3333, 0.1667, 0.3796], ["Si", 0.5, 0.5, 0.3796], ["Si", 0.6667, 0.8333, 0.3796], ["Si", 0.5, 1.0, 0.3796], ["Si", 0.6667, 0.3333, 0.3796], ["Si", 0.8333, 0.6667, 0.3796], ["Si", 0.8333, 0.1667, 0.3796], ["C", 0.1667, 0.6667, 0.3658], ["C", 0.3333, 0.0, 0.3658], ["C", 0.1667, 0.1667, 0.3658], ["C", 0.3333, 0.5, 0.3658], ["C", 0.5, 0.8333, 0.3658], ["C", 0.5, 0.3333, 0.3658], ["C", 0.6667, 0.6667, 0.3658], ["C", 0.8333, 0.0, 0.3658], ["C", 0.6667, 0.1667, 0.3658], ["C", 0.8333, 0.5, 0.3658], ["C", 0.0, 0.8333, 0.3658], ["C", 0.0, 0.3333, 0.3658], ["H", 0.1667, 0.6667, 0.3424], ["H", 0.3333, 0.0, 0.3424], ["H", 0.1667, 0.1667, 0.3424], ["H", 0.3333, 0.5, 0.3424], ["H", 0.5, 0.8333, 0.3424], ["H", 0.5, 0.3333, 0.3424], ["H", 0.6667, 0.6667, 0.3424], ["H", 0.8333, 0.0, 0.3424], ["H", 0.6667, 0.1667, 0.3424], ["H", 0.8333, 0.5, 0.3424], ["H", 0.0, 0.8333, 0.3424], ["H", 0.0, 0.3333, 0.3424], ["Si", 0.9978, 0.4988, 0.9994], ["Si", 0.165, 0.8307, 1.0], ["Si", 0.9983, 0.9997, 0.9992], ["Si", 0.1685, 0.3332, 0.9989], ["Si", 0.3329, 0.6671, 0.9984], ["Si", 0.3292, 0.161, 0.0008], ["Si", 0.4996, 0.5021, 0.0009], ["Si", 0.6679, 0.8301, 0.0005], ["Si", 0.4992, 0.0022, 0.0], ["Si", 0.6656, 0.3359, 0.0011], ["Si", 0.8295, 0.6635, 0.0011], ["Si", 0.8268, 0.1604, 0.0004], ["C", 0.1655, 0.665, 0.0132], ["C", 0.3316, 0.9965, 0.014], ["C", 0.1652, 0.1657, 0.0135], ["C", 0.3322, 0.5007, 0.0134], ["C", 0.5008, 0.8349, 0.0125], ["C", 0.4962, 0.332, 0.0137], ["C", 0.6654, 0.6651, 0.015], ["C", 0.8322, 0.9978, 0.014], ["C", 0.664, 0.1671, 0.014], ["C", 0.8331, 0.4995, 0.0144], ["C", 0.9987, 0.8323, 0.0131], ["C", 0.9981, 0.3304, 0.0123], ["Si", 0.1664, 0.6662, 0.0547], ["Si", 0.333, 0.999, 0.0552], ["Si", 0.1662, 0.1667, 0.0549], ["Si", 0.3328, 0.5, 0.0548], ["Si", 0.5, 0.8337, 0.0546], ["Si", 0.4989, 0.3331, 0.0551], ["Si", 0.6664, 0.6664, 0.0556], ["Si", 0.8333, 0.9995, 0.0551], ["Si", 0.666, 0.1665, 0.0552], ["Si", 0.8336, 0.4999, 0.0553], ["Si", 0.9998, 0.8332, 0.0548], ["Si", 0.9999, 0.3328, 0.0544], ["C", 0.1667, 0.5, 0.0688], ["C", 0.3333, 0.8333, 0.0688], ["C", 0.1667, 1.0, 0.0688], ["C", 0.3333, 0.3333, 0.0688], ["C", 0.5, 0.6667, 0.0688], ["C", 0.5, 0.1667, 0.0688], ["C", 0.6667, 0.5, 0.0688], ["C", 0.8333, 0.8333, 0.0688], ["C", 0.6667, 1.0, 0.0688], ["C", 0.8333, 0.3333, 0.0688], ["C", 0.0, 0.6667, 0.0688], ["C", 0.0, 0.1667, 0.0688], ["Si", 0.1667, 0.5, 0.1103], ["Si", 0.3333, 0.8333, 0.1103], ["Si", 0.1667, 1.0, 0.1103], ["Si", 0.3333, 0.3333, 0.1103], ["Si", 0.5, 0.6667, 0.1103], ["Si", 0.5, 0.1667, 0.1103], ["Si", 0.6667, 0.5, 0.1103], ["Si", 0.8333, 0.8333, 0.1103], ["Si", 0.6667, 1.0, 0.1103], ["Si", 0.8333, 0.3333, 0.1103], ["Si", 0.0, 0.6667, 0.1103], ["Si", 0.0, 0.1667, 0.1103], ["C", 0.1667, 0.6667, 0.1241], ["C", 0.3333, 0.0, 0.1241], ["C", 0.1667, 0.1667, 0.1241], ["C", 0.3333, 0.5, 0.1241], ["C", 0.5, 0.8333, 0.1241], ["C", 0.5, 0.3333, 0.1241], ["C", 0.6667, 0.6667, 0.1241], ["C", 0.8333, 0.0, 0.1241], ["C", 0.6667, 0.1667, 0.1241], ["C", 0.8333, 0.5, 0.1241], ["C", 0.0, 0.8333, 0.1241], ["C", 0.0, 0.3333, 0.1241], ["Si", 0.1667, 0.6667, 0.1655], ["Si", 0.3333, 0.0, 0.1655], ["Si", 0.1667, 0.1667, 0.1655], ["Si", 0.3333, 0.5, 0.1655], ["Si", 0.5, 0.8333, 0.1655], ["Si", 0.5, 0.3333, 0.1655], ["Si", 0.6667, 0.6667, 0.1655], ["Si", 0.8333, 0.0, 0.1655], ["Si", 0.6667, 0.1667, 0.1655], ["Si", 0.8333, 0.5, 0.1655], ["Si", 0.0, 0.8333, 0.1655], ["Si", 0.0, 0.3333, 0.1655], ["C", 1.0, 0.5, 0.1791], ["C", 0.1667, 0.8333, 0.1791], ["C", 0.0, 0.0, 0.1791], ["C", 0.1667, 0.3333, 0.1791], ["C", 0.3333, 0.6667, 0.1791], ["C", 0.3333, 0.1667, 0.1791], ["C", 0.5, 0.5, 0.1791], ["C", 0.6667, 0.8333, 0.1791], ["C", 0.5, 1.0, 0.1791], ["C", 0.6667, 0.3333, 0.1791], ["C", 0.8333, 0.6667, 0.1791], ["C", 0.8333, 0.1667, 0.1791], ["Si", 1.0, 0.5, 0.2206], ["Si", 0.1667, 0.8333, 0.2206], ["Si", 0.0, 0.0, 0.2206], ["Si", 0.1667, 0.3333, 0.2206], ["Si", 0.3333, 0.6667, 0.2206], ["Si", 0.3333, 0.1667, 0.2206], ["Si", 0.5, 0.5, 0.2206], ["Si", 0.6667, 0.8333, 0.2206], ["Si", 0.5, 1.0, 0.2206], ["Si", 0.6667, 0.3333, 0.2206], ["Si", 0.8333, 0.6667, 0.2206], ["Si", 0.8333, 0.1667, 0.2206], ["C", 0.1667, 0.6667, 0.2344], ["C", 0.3333, 0.0, 0.2344], ["C", 0.1667, 0.1667, 0.2344], ["C", 0.3333, 0.5, 0.2344], ["C", 0.5, 0.8333, 0.2344], ["C", 0.5, 0.3333, 0.2344], ["C", 0.6667, 0.6667, 0.2344], ["C", 0.8333, 0.0, 0.2344], ["C", 0.6667, 0.1667, 0.2344], ["C", 0.8333, 0.5, 0.2344], ["C", 0.0, 0.8333, 0.2344], ["C", 0.0, 0.3333, 0.2344], ["H", 0.1667, 0.6667, 0.2578], ["H", 0.3333, 0.0, 0.2578], ["H", 0.1667, 0.1667, 0.2578], ["H", 0.3333, 0.5, 0.2578], ["H", 0.5, 0.8333, 0.2578], ["H", 0.5, 0.3333, 0.2578], ["H", 0.6667, 0.6667, 0.2578], ["H", 0.8333, 0.0, 0.2578], ["H", 0.6667, 0.1667, 0.2578], ["H", 0.8333, 0.5, 0.2578], ["H", 0.0, 0.8333, 0.2578], ["H", 0.0, 0.3333, 0.2578], ["O", 0.4944, 0.1468, 0.8369], ["O", 0.2406, 0.3875, 0.8972], ["O", 0.0371, 0.426, 0.7515], ["La", 0.6381, 0.1906, 0.7433], ["O", 0.0299, 0.5083, 0.9035], ["O", 0.839, 0.6708, 0.6372], ["O", 0.1328, 0.2631, 0.8394], ["O", 0.1673, 0.8326, 0.9635], ["O", 0.0336, 0.7075, 0.7579], ["O", 0.2711, 0.5866, 0.8524], ["La", 0.2687, 0.948, 0.8681], ["La", 0.9742, 0.8625, 0.6715], ["O", 0.6546, 0.7925, 0.7418], ["O", 0.2545, 0.6697, 0.7143], ["La", 0.6295, 0.3151, 0.8764], ["O", 0.7184, 0.2031, 0.9126], ["Ga", 0.971, 0.2768, 0.7252], ["Ga", 0.3418, 0.3416, 0.6576], ["O", 0.3321, 0.1828, 0.6356], ["O", 0.5, 0.4703, 0.7474], ["O", 0.2178, 0.9353, 0.7081], ["O", 0.9644, 0.9204, 0.729], ["Ga", 0.2854, 0.6768, 0.8162], ["O", 0.1781, 0.3362, 0.9628], ["La", 0.5511, 0.7207, 0.6735], ["La", 0.9709, 0.7931, 0.8159], ["O", 0.621, 0.4883, 0.9108], ["O", 0.9429, 0.0166, 0.8031], ["O", 0.372, 0.4872, 0.6888], ["La", 0.9797, 0.3037, 0.9328], ["O", 0.9943, 0.5, 0.9635], ["O", 0.723, 0.6693, 0.7947], ["La", 0.9004, 0.0752, 0.8554], ["O", 0.8305, 0.7744, 0.9157], ["O", 0.5465, 0.7057, 0.9115], ["La", 0.7831, 0.645, 0.7411], ["O", 0.7904, 0.9411, 0.6862], ["O", 0.8783, 0.8534, 0.8537], ["La", 0.5361, 0.417, 0.7967], ["O", 0.207, 0.0321, 0.8155], ["Ga", 0.6637, 0.6527, 0.9407], ["O", 0.4059, 0.6554, 0.791], ["La", 0.1544, 0.5089, 0.6728], ["O", 0.6747, 0.8178, 0.9646], ["La", 0.2994, 0.6334, 0.9151], ["La", 0.9795, 0.6675, 0.9296], ["Ga", 0.1351, 0.746, 0.7218], ["O", 0.5917, 0.0735, 0.6946], ["O", 0.7692, 0.4315, 0.7746], ["La", 0.7883, 0.4703, 0.6708], ["O", 0.1425, 0.9683, 0.9131], ["O", 0.6524, 0.9366, 0.8423], ["Ga", 0.974, 0.9611, 0.9257], ["O", 0.6655, 0.3471, 0.9654], ["O", 0.6778, 0.852, 0.6342], ["La", 0.6471, 0.9494, 0.9282], ["O", 0.0845, 0.5778, 0.8063], ["O", 0.1712, 0.856, 0.6388], ["O", 0.523, 0.9987, 0.6348], ["O", 0.6734, 0.6098, 0.6926], ["Ga", 0.8103, 0.9523, 0.7259], ["Ga", 0.5967, 0.1989, 0.9414], ["Ga", 0.9687, 0.52, 0.7732], ["O", 0.3417, 0.8696, 0.9107], ["La", 0.3699, 0.3323, 0.9313], ["O", 0.7771, 0.5225, 0.8522], ["O", 0.9889, 0.4866, 0.6368], ["O", 0.3771, 0.2495, 0.6913], ["O", 0.337, 0.6734, 0.963], ["Ga", 0.1371, 0.1609, 0.8065], ["O", 0.1398, 0.2799, 0.7185], ["Ga", 0.6385, 0.0949, 0.8295], ["O", 0.1804, 0.3393, 0.6379], ["Ga", 0.2989, 0.9845, 0.9386], ["O", 0.3258, 0.8631, 0.8204], ["O", 0.0774, 0.7442, 0.859], ["La", 0.3845, 0.0381, 0.6692], ["O", 0.254, 0.2921, 0.7795], ["La", 0.6568, 0.854, 0.7908], ["O", 0.9987, 0.0082, 0.9639], ["O", 0.9925, 0.0194, 0.6357], ["Ga", 0.386, 0.0379, 0.8015], ["Ga", 0.5122, 0.4297, 0.7082], ["O", 0.6605, 0.2994, 0.6354], ["O", 0.4632, 0.4407, 0.8464], ["La", 0.757, 0.105, 0.6604], ["La", 0.2088, 0.1217, 0.7372], ["O", 0.7975, 0.2447, 0.8478], ["O", 0.3396, 0.6653, 0.6381], ["O", 0.5905, 0.0524, 0.7905], ["O", 0.3256, 0.144, 0.9649], ["O", 0.821, 0.115, 0.7422], ["O", 0.9119, 0.3192, 0.69], ["O", 0.4176, 0.1471, 0.768], ["O", 0.8158, 0.654, 0.9654], ["O", 0.6606, 0.3821, 0.7155], ["La", 0.9903, 0.4949, 0.8531], ["La", 0.2982, 0.513, 0.7484], ["O", 0.5078, 0.5141, 0.9648], ["O", 0.9009, 0.0684, 0.9083], ["O", 0.5004, 0.4949, 0.6369], ["O", 0.8033, 0.1428, 0.9649], ["La", 0.6702, 0.6623, 0.8706], ["Ga", 0.2868, 0.419, 0.8573], ["O", 0.4436, 0.1618, 0.9147], ["O", 0.9746, 0.656, 0.6973], ["O", 0.4978, 0.0177, 0.9623]]}, "definitions": "The barrier for holes is the channel's valence edge less the insulator's, and that for electrons is the insulator's conduction edge less the channel's. By our own rule, the glass's valence edge passes over one filled level for every 20 anions, which in oxides usually puts it 0.2 to 0.7 eV under the highest, and with nitrogen can put it further. Its conduction edge passes over up to as many empty levels that are spread over fewer than ten atoms.", "run_times": ["r²SCAN and HSE06 on the channel's crystal (8 atoms): 8 s on 16 vCPUs (Intel Xeon).", "melt, quench and vibrations of the glass with PET-MAD, 6 runs (100 atoms): 925 to 2,149 s each on 4 vCPUs (AMD EPYC, Intel Xeon).", "r²SCAN relaxation of the glass in the DFT code, 6 runs (100 atoms): 144 to 600 s each on 16 vCPUs (AMD EPYC).", "levels of the glass in the DFT code, once with HSE06 and twice with dielectric-dependent PBE0, 6 runs (100 atoms): 343 to 1,923 s each on 16 vCPUs (AMD EPYC, Intel Xeon).", "melt and quench of the insulator on the channel with PET-MAD, 10 runs (275 atoms): 836 to 1,544 s each on 16 vCPUs (AMD EPYC, Intel Xeon).", "r²SCAN relaxation of the stack in the DFT code, 10 runs (371 atoms): 251 to 523 s each on 16 vCPUs (AMD EPYC, Intel Xeon)."]}